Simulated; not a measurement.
{"step": "SiCl3* → SiCl2* + Cl*", "face": "Rh(111)", "about": "Part of a network of reactions for the thermal atomic layer deposition of Rh on itself. The slab was cut from the crystal at rev-vdW-DF2's lattice (a = 3.811 Å), and is 6.6 Å thick, with its lowest 50% of atoms held. In rev-vdW-DF2's tests of this slab with Cl, CO and an adatom, a finer k-mesh than the energies' moved an energy of adsorption by up to 0.01 eV (0.6%), a wider cell (where the site was the same) by 0.04 eV (2.1%), and more held layers by 0.06 eV (3.0%), where the percentages are of those energies' mean size. The clean slab has no moment in rev-vdW-DF2, but r²SCAN+rVV10 has a magnetic state that is 3 meV an atom lower, which isn't used.", "method": "Plane-wave PAW DFT in our DFT code. rev-vdW-DF2 made the structures and vibrations, from starts that learned potentials proposed, and r²SCAN+rVV10, optB88-vdW and RPBE are single points on those structures. optB88-vdW is close kin to rev-vdW-DF2, so their agreement shows little, and RPBE has no dispersion, so it binds large fragments too weakly. A star marks what is adsorbed. Each fragment is alone in its cell on a clean face, where a film that grows is crowded and rough. Energies are electronic, with no zero-point energy unless they say so. The slab is Rh64, with its lowest 32 atoms held, in a cell of 1.01 nm² by 22.5 Å, with a dipole correction. Its k-mesh is 2×2 shifted for structures and 3×3 shifted for energies, which are extrapolated from a Gaussian smearing of 0.2 eV. Each energy had a search for lower electronic states. rev-vdW-DF2's also tested for a magnet, and the other methods have spin only where it found one. Wavenumbers are with the slab held still, so by the reduced mass the stretch of a bond to one of its atoms is too low, by up to about half where that atom is much the lighter. Reactants and products are each at their lowest found, and apart, from runs that aren't among those timed here. Atoms count as bonded within 1.22 times the sum of their covalent radii plus 0.1 Å, and hollows of different stacking aren't told apart.", "search": "The learned potential PET-MAD began 18 scans and 40 guesses with the bonds half made, and refined the lowest, which it also tried at 24 other places. Another learned potential climbed from 32 copies of the lowest tops. DFT tried 3 of the lowest paths, and a lower one may exist. Moves between sites and conformers are taken to be faster than the step. One calculator jumped between all these structures, which is the likely cause of any warning on its trajectory's energy.", "known_errors": ["Against 15 barriers of small molecules on Ru, Rh, Ir and NiAl, derived from measurements (three are those of functionals that match molecular beams, one of them RPBE), the mean absolute error was 0.41 eV (46% of the mean size) in rev-vdW-DF2, 0.50 (55%) in r²SCAN+rVV10, 0.35 (39%) in optB88-vdW and 0.16 (18%) in RPBE. On average rev-vdW-DF2 put the 7 from the gas 0.56 eV (77%) too low, the 5 splittings on the surface 0.29 eV (31%) too low and the 3 recombinations 0.28 eV (22%) too high. In rev-vdW-DF2, 29 differences between them of over 0.2 eV (0.87 on average) were 58% off, and 86% had the right sign. So rev-vdW-DF2 missed our pass mark (0.2 eV and 25%, with differences under 50% off and 85% right in sign). RPBE met it. Trends between faces are barely tested. No measured case had a halogen, a precursor or a large ligand, or was on Mo or a silicide.", "A random 162 steps were searched again on PET-MAD alone, about three times as hard and from another seed. In rev-vdW-DF2 its top was over 0.1 eV lower (about 14% of a typical barrier) in 24, and that much higher in 11. Only 10 of the lower ones were converged saddles that lead to the products, and those were at most 0.5 eV lower.", "As a test of the program alone, VASP made r²SCAN+rVV10 single points on the same structures for 1099 steps of smaller fragments without spin. Its barriers differed from our DFT code's by a mean 0.004 eV (0.6% of their mean size), and by at most 0.03."], "outcome": "The top is a saddle that was converged on DFT's forces, with a negative curvature along its mode. DFT relaxations from its two sides gave the structures before and after it. Those could stop at 0.05 eV/Å, so either may be a shelf and no true minimum.", "top_above_the_reactants_eV": {"rev-vdW-DF2": 0.1, "r²SCAN+rVV10": 0.08, "optB88-vdW": 0.13, "RPBE": 0.15, "range": "0.07 eV, 61% of their mean size (0.05 eV without RPBE)"}, "reaction_energy_eV": {"rev-vdW-DF2": -0.71, "r²SCAN+rVV10": -0.82, "optB88-vdW": -0.64, "RPBE": -0.59, "range": "0.23 eV, 33% of their mean size (0.18 eV without RPBE)", "signs": "agree"}, "rates": {"about": "By transition-state theory, at kT/h over the highest in free energy of the top and the two sides, with no tunnelling, diffusion or count of equivalent paths. Where two fragments meet, a constant is per site, and is to be multiplied by both coverages. The adsorbate's atoms vibrate harmonically on a rigid slab, with imaginary modes and those under 50 cm⁻¹ raised to that, which understates the entropy of what is loosely bound.", "°C": [200, 300, 400], "forward": {"rev-vdW-DF2_zero_point_change_to_the_top_eV": -0.01, "rev-vdW-DF2_prefactor_over_the_top_at_300_°C_per_s": "1.8e+12", "log10_rate_constant_per_s": {"rev-vdW-DF2": [11.3, 11.5, 11.6], "r²SCAN+rVV10": [11.6, 11.7, 11.8], "optB88-vdW": [11.0, 11.2, 11.4], "RPBE": [10.8, 11.1, 11.2], "range": [0.8, 0.6, 0.6], "range_without_RPBE": [0.6, 0.5, 0.4]}}, "backward": {"rev-vdW-DF2_zero_point_change_to_the_top_eV": -0.01, "rev-vdW-DF2_prefactor_over_the_top_at_300_°C_per_s": "2.5e+12", "log10_rate_constant_per_s": {"rev-vdW-DF2": [3.8, 5.3, 6.4], "r²SCAN+rVV10": [2.9, 4.6, 5.8], "optB88-vdW": [4.2, 5.6, 6.7], "RPBE": [4.6, 6.0, 6.9], "range": [1.7, 1.4, 1.1], "range_without_RPBE": [1.3, 1.0, 0.9]}}}, "in_rev-vdW-DF2": {"apart": {"SiCl3*": "Cl to 1 Rh (×2); Si to 3 Rh", "Cl*": "Cl to 3 Rh", "SiCl2*": "Cl to 1 Rh; Si to 3 Rh"}, "along_the_path": {"before": {"eV_against_the_top_on_the_structures_mesh": -0.07, "parting_Cl1–Si2_Å": 2.17, "bonded": "Cl to 1 Rh (×2); Si to 3 Rh"}, "top": {"eV_against_the_top_on_the_structures_mesh": 0.0, "parting_Cl1–Si2_Å": 2.39, "bonded": "Cl to 1 Rh (×2); Si to 3 Rh"}, "after": {"eV_against_the_top_on_the_structures_mesh": -0.6, "parting_Cl1–Si2_Å": 3.37, "bonded": "Cl to 3 Rh; Si to 3 Rh; Cl to 1 Rh"}}, "at_the_top": {"bonds_to_the_slab_Å": {"Cl1–Rh(s)": [2.42], "Si2–Rh(s)": [2.29, 2.4, 2.86], "Cl3–Rh(s)": [2.52]}, "own_bonds_Å": {"Cl1–Si2": 2.39, "Si2–Cl3": 2.17, "Si2–Cl4": 2.07}, "bader_charge_e": 0.12, "bader_charges_e": {"Cl1": -0.5, "Si2": 1.94, "Cl3": -0.62, "Cl4": -0.71}, "work_function_eV": {"clean": 5.43, "with_it": 5.47}, "d_band_centre_of_the_bonded_atoms_when_clean_eV": -1.77, "largest_move_of_a_slab_atom_Å": 0.15, "wavenumbers_cm-1": "60i 39 43 90 128 139 153 188 240 284 394 528", "structure_Å": "Cl1 0.00 0.00 2.43; Si2 0.89 -2.16 1.95; Cl3 -0.91 -3.19 2.59; Cl4 2.12 -2.23 3.60; Rh(s) 0.33 -0.70 0.14; Rh(s) 1.72 -3.13 0.05; Rh(s) -1.05 -3.12 0.08"}}, "run_times": ["a search for a fragment's poses with the learned potential PET-MAD (68 atoms): 389 s on 16 vCPUs (AMD EPYC).", "a search for a step's saddles with the learned potential PET-MAD (68 atoms): 1,241 s on 16 vCPUs (Intel Xeon).", "rev-vdW-DF2 search for a saddle and its ends in our DFT code, with the learned potential PET-MAD choosing the steps (68 atoms): 1,539 s on 16 vCPUs (Intel Xeon).", "rev-vdW-DF2 relaxation of a slab in our DFT code (64 atoms): 27 s on 16 vCPUs (AMD EPYC).", "rev-vdW-DF2 single point on a slab in our DFT code, with a search for lower electronic states, 3 runs (64 to 68 atoms): 21 to 325 s each on 16 vCPUs (AMD EPYC).", "r²SCAN+rVV10 single point on a slab in our DFT code, with a search for lower electronic states, 2 runs (64 to 68 atoms): 103 to 326 s each on 16 vCPUs (AMD EPYC, Intel Xeon).", "optB88-vdW single point on a slab in our DFT code, with a search for lower electronic states, 2 runs (64 to 68 atoms): 39 to 43 s each on 16 vCPUs (AMD EPYC).", "RPBE single point on a slab in our DFT code, with a search for lower electronic states, 2 runs (64 to 68 atoms): 26 to 104 s each on 16 vCPUs (AMD EPYC, Intel Xeon).", "searches for saddles and their ends with a learned potential, and not DFT (68 atoms): 16 s on one shared H100.", "rev-vdW-DF2 force constants of an adsorbate by finite differences in our DFT code (68 atoms): 1,132 s on 16 vCPUs (Intel Xeon)."]}